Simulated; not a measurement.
{"formula": "CaHfTi2O7", "space_group": "P-1", "property": "point defect", "of": {"defect": "Hf on Ca's site", "site": ["Ca", "2i", 0.2527, 0.4995, 0.4998]}, "method": {"name": "r²SCAN supercell at one k-point, searched from several starting structures in PBEsol, corrected for its size, and set against HSE06's band edges", "program": "VASP 6.6.1, with our DFT code for the band edges and the permittivity, and pydefect 0.10.1 for the correction"}, "notes": ["Charges from +2 to 0 were calculated, in a supercell of 132 atoms whose images lie 12.4 Å apart. There, at one mean-value k-point, away from Γ, VASP relaxed eleven defect structures with PBEsol, and then, with r²SCAN, the best at each charge that the defect held. A relaxation stops, often at its first step in the second functional, once it is predicted to gain under 4 meV more in the first or 8 meV in the second, and that gain is counted. One that runs out of steps may have up to 50 meV left. The size correction (after Kumagai and Oba) uses a static permittivity of 37 to 56 by axis. Of two sites it is on the one that is lowest at a charge of +2, by 0.07 eV in PBEsol. Its other charges were started only there, and on another site its levels may differ.", "Where Hf has a partly filled d or f shell, its levels are less sure, since r²SCAN misplaces such a shell.", "Each charge's spin was chosen at a k-point that splits degenerate levels, and in PBEsol unless another came close there, so a higher one may be the true one. Only the nearest neighbours are listed, so longer bonds may be left out. In such a compound of Ti, HSE06's gap may be too wide as well as too narrow, and the levels' depths err with it. The edges' error also passes into the formation energies of charged states, and of those with a shallow or localised carrier.", "The remaining notes are on the crystal's structure and ground state.", "In a wide-gap oxide of Ti, V, Nb, Ta, Mo or W, the gap in r²SCAN is typically 0 to 15% below the measured edge of absorption, by our tests."], "caution": "Some of these results are doubtful; see the notes after them.", "structure": {"cell": {"a": 7.188, "b": 7.216, "c": 11.335, "alpha": 81.03, "beta": 80.87, "gamma": 60.64}, "sites": [["Ca", "2i", 0.0002, 0.2451, 0.0095], ["Ca", "2i", 0.2527, 0.4995, 0.4998], ["Hf", "2i", 0.2544, 0.9989, 0.4756], ["Hf", "2i", 0.4993, 0.7551, 0.9739], ["Ti", "2i", 0.0838, 0.4774, 0.2531], ["Ti", "2i", 0.1272, 0.8768, 0.2454], ["Ti", "2i", 0.3589, 0.6341, 0.7475], ["Ti", "2i", 0.374, 0.1287, 0.7515], ["O", "2i", 0.0381, 0.882, 0.4178], ["O", "2i", 0.0666, 0.2226, 0.7858], ["O", "2i", 0.0775, 0.838, 0.7825], ["O", "2i", 0.1111, 0.3256, 0.4015], ["O", "2i", 0.1655, 0.3927, 0.1032], ["O", "2i", 0.2111, 0.8764, 0.0706], ["O", "2i", 0.2444, 0.4458, 0.7219], ["O", "2i", 0.2991, 0.5553, 0.2784], ["O", "2i", 0.3397, 0.9248, 0.2933], ["O", "2i", 0.3774, 0.1166, 0.5823], ["O", "2i", 0.3798, 0.705, 0.5734], ["O", "2i", 0.3808, 0.1247, 0.9207], ["O", "2i", 0.3841, 0.5344, 0.9163], ["O", "2i", 0.4438, 0.8353, 0.792]], "relaxed_in": "r²SCAN", "starting_structure": "a guess, made by putting other elements into another crystal's structure, and relaxing or resizing it with learned potentials"}, "values": {"host_band_gap_eV": 4.63, "stable_charges": [2, 1, 0], "further_charges_may_be_stable": true, "transition_levels": [{"charges": "+2/+1", "above_valence_band_eV": 3.77, "below_conduction_band_eV": 0.86, "kind": "electron localised at the defect"}, {"charges": "+1/0", "above_valence_band_eV": null, "below_conduction_band_eV": null}], "formation_energy_with_fermi_level_at_valence_band_top_eV": {"+2": -7.12, "+1": -3.35, "0": null}, "formation_energy_with_fermi_level_in_mid_gap_eV": -2.49, "growth_for_these_energies": {"favours_the_defect": "most", "chemical_potentials_from_elements_at_0_K_eV": {"Hf": -2.89, "Ca": -2.98}, "in_equilibrium_with": ["solid HfO₂ from the Materials Project", "solid Ti₂O₃ from the Materials Project"]}, "opposite_growth": {"chemical_potentials_from_elements_at_0_K_eV": {"Hf": -9.21, "Ca": -6.06}, "in_equilibrium_with": ["O₂ gas at 1000 K and 1 bar", "solid CaTiO₃ from the Materials Project"], "adds_to_formation_energy_eV": 3.23}, "unpaired_electrons": {"+2": 0, "+1": 1}, "capture_of_a_carrier": {"charge_before": 1, "captures": "hole", "zero_phonon_line_eV": 3.77, "relaxation_energy_eV": 0.91, "mean_phonon_energy_meV": 73, "huang_rhys_factor": 12.4, "classical_barrier_to_nonradiative_capture_eV": 2.23, "emission_peak_if_radiative_eV": 2.85, "emission_width_at_300_K_eV": 0.65}}, "ground_state": {"method": "r²SCAN", "program": "our DFT code", "energy_above_hull_meV_per_atom": 0, "magnetic_order": "none"}, "notes_on_the_results": {"notes": ["Aligned by the mean electrostatic potential, HSE06's valence-band top lies 0.68 eV below r²SCAN's, and its conduction-band bottom 0.56 eV above r²SCAN's, whose gap is 3.39 eV with the supercell's settings. These values leave out spin–orbit coupling, which hardly changes the ground state's gap. Unless it is said below, a deep level stays put while those edges move, so its depth changes by that edge's shift.", "At the level (+2/+1) the electron is localised on a single Ti (one with 5 O neighbours). Its energy is taken from the orbital that it fills, in the distorted cell with that orbital empty, since r²SCAN would spread it out, and moves with the conduction-band bottom from r²SCAN to HSE06. The level (+1/0) isn't given: a further electron may well be held like the one before it, but this method can't show how deeply. It isn't known whether the defect can turn negative.", "At a charge of +2, it has 8 O at 2.13 to 2.38 Å, where Ca had 8 O at 2.39 to 2.52 Å. At a charge of +1 the defect has the localised electron. 87% of its orbital is on one Ti. The Ti's 5 bonds to O, of 1.81 to 2.07 Å, lengthen by between 0.03 and 0.15 Å.", "At a charge of +1 the defect can capture a hole from the valence-band top, which frees 3.77 eV. The atoms then move, by 1.6 amu^½ Å in mass-weighted distance, and give 0.91 eV to phonons, so the emission peaks at 2.85 eV. Of that relaxation, 0.28 eV is the correction for the cell's size, mostly for the ions' polarisation beyond it. The motion and its forces are only those within the cell. By the forces that set off that motion, the phonons' mean energy is 73 meV, and so the Huang–Rhys factor is 12. That makes the band 0.61 eV wide at half its height in the cold, and 0.65 eV at 300 K. The two states' parabolas cross 2.2 eV up, which is the classical barrier to capture without light. Any error in HSE06's gap passes into these energies. Stiff modes rule the phonons' mean energy, so the Huang–Rhys factor is a lower bound. This isn't the light of a transition within Hf's own d or f shells, which wasn't calculated. The hole is taken from its band's edge, though by this method it first traps itself in this crystal, by 0.81 eV, which would lower the zero-phonon line by as much. In our tests in GaN, this method's emission peaks were 0.15 to 0.9 eV too low.", "By this method an electron also traps itself in the perfect crystal, by 0.59 eV, so no more than the rest of its depth binds it to the defect.", "These numbers aren't settled, and are only for information. With the Fermi level at the valence-band top, the formation energy came out at 1.24 eV or less at a charge of 0. A bound isn't a run's energy, but that of the next charge with a weakly bound carrier added.", "O₂ is taken as no richer than at 1000 K and 1 bar, and all else is at 0 K. With the Fermi level less than 3.56 eV above the valence-band top its energy is below zero, so it would form until it had pushed the Fermi level back."], "on_the_method": {"known_error": "This sort of defect wasn't checked systematically, but donors' levels deeper than 0.1 eV were 0.4 eV from measured ones on average, and anion vacancies' 0.6 eV; formation energies were 0.5 eV off for Schottky and Frenkel pairs, nearly all in halides, and a like calculation of neutral oxygen vacancies was 0.8 eV off."}}, "run_times": {"this_property": ["Our DFT code, r²SCAN single point (44 atoms, 24 k-points): 7 s on 16 vCPUs (AMD EPYC).", "Our DFT code, HSE06 single point with band energies (44 atoms, 12 k-points, bands at 5 k-points): 4.2 min on 16 vCPUs (AMD EPYC).", "Our DFT code, r²SCAN single point with band energies (44 atoms, 48 k-points, bands at 4 k-points): 13 s on 16 vCPUs (AMD EPYC).", "Our DFT code, r²SCAN DFPT Γ-point phonons, permittivity and Born charges with their ground state (44 atoms, 24 k-points, further k-points of its own for the field's response): 12 min on 16 vCPUs (Intel Xeon).", "pydefect, finite-size charge corrections, 15 runs: 2 to 3 s each on 4 vCPUs, summing to 39 s.", "Its runs, timed or not, include those on the perfect crystal, and any on an element, but not those behind its hull of competing phases."]}}